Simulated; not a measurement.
{"formula": "ScPtGa2", "space_group": "Cmcm", "property": "surface energy and work function", "of": {"face": "(0 1 0)", "termination": "Pt, with 2 Ga at 0.72 Å beneath it as cut"}, "method": {"name": "r²SCAN on a slab", "program": "dft", "known_error": "In our r²SCAN tests, work functions were 0.2 eV too low on average and up to 0.7 (37 faces of 16 crystals), and five elements' mean surface energies within 21% of measurement; compounds' are untested."}, "notes": ["The surface stress is rough: in our test on one face of a metal, it went from 0.8 to 1.9 N/m with the mesh and the thickness.", "The cut breaks 14.5 Pt–Ga (2.55 Å), 14.5 Sc–Ga (3.10 Å) and 14.5 Sc–Pt (2.97 Å) bonds per nm², for the two new faces together.", "The slab is bare and stoichiometric. A learned potential (PET-OMat) chose its cut and starting positions, from which r²SCAN relaxed it. A reconstruction may have been missed, and no other thickness was tried.", "The values leave out spin–orbit coupling."], "structure": {"cell": {"a": 4.227, "b": 9.757, "c": 6.54}, "sites": [["Sc", "4c", 0, 0.0839, 0.25], ["Pt", "4c", 0, 0.7972, 0.25], ["Ga", "8f", 0, 0.3714, 0.0489]], "relaxed_in": "r²SCAN", "starting_structure": "a calculated one from the Alexandria database", "slab": {"atoms": 24, "thickness_A": 14.6, "surface_cell": {"a": 4.23, "b": 6.54, "gamma": 90.0}}}, "values": {"surface_energy_J_per_m2": 1.41, "work_function_eV": 4.61, "tensile_surface_stress_averaged_over_directions_N_per_m": 1.8, "outer_atoms_move_out_from_slab_middle_A": {"Pt": -0.32}}, "ground_state": {"method": "r²SCAN", "program": "dft", "energy_above_hull_meV_per_atom": 0, "magnetic_order": "none"}, "notes_on_the_results": {"notes": ["Another cut of this face gives 1.41 J/m²."]}, "run_times": {"this_property": ["The learned potential PET-OMat, first guess at the structure, which DFT may not use (8 atoms): 8 s on 4 vCPUs (AMD EPYC).", "The learned potential PET-OMat, screening and relaxations of candidate slabs, 4 runs (at most 112 atoms): from 41 s (1 face) to 3.2 min (13 faces) on 16 vCPUs (AMD EPYC), summing to 5.4 min.", "r²SCAN relaxation in a fixed cell, 4 runs (cell with vacuum): from 19 s (16 atoms, 81 k-points, 5 steps) to 29 s (24 atoms, 45 k-points, 6 steps) on 16 vCPUs, summing to 95 s.", "r²SCAN single point, 7 runs: from 11 s (8 atoms, 1,690 k-points) to 27 s (24 atoms, 117 k-points, cell with vacuum) on 16 vCPUs, summing to 2.2 min.", "Together these used 2.5 vCPU-hours.", "These runs were for 4 cuts of its faces together."]}}